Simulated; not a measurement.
{"formula": "MnPtIrO6", "space_group": "P-31c", "property": "electric field gradients and quadrupole couplings", "method": {"name": "r²SCAN+U (U = 1.7 eV on Mn)", "program": "dft", "known_error": "These runs use the DFT code's usual PAW data, as the ground state did."}, "notes": ["The gradients are for atoms at rest. Vzz is the tensor's principal value of largest size. A coupling is the size of eQVzz/h, for the isotope's tabulated quadrupole moment Q (Stone, IAEA, INDC(NDS)-0833, 2021).", "Spin–orbit coupling is left out, which can move the gradients at and beside Pt and Ir. In our tests it moved some heavy elements' by next to nothing, and Bi's in Bi₂Se₃ by over half.", "The gradients are those of the magnetic state, whose order, uneven filling of the orbitals or slight distortion can give a site a gradient or an asymmetry that the structure's symmetry forbids. Where it makes a site's atoms differ, the largest is given. An NQR line leaves out the hyperfine field of that order, which would split it.", "The gradient at Ir depends on how its open d shell is filled, which spin–orbit coupling, left out here, can change. In our tests on four salts of Fe with nearly degenerate d orbitals, the splittings were mostly 1.6 to 3 times too large.", "The remaining notes are on the crystal's structure and ground state.", "The magnetic orders were compared without spin–orbit coupling, which is strong on Ir, and can change which is lowest.", "r²SCAN+U can choose the wrong magnetic order, or give one to a crystal that really has none."], "caution": "Some of these results are doubtful; see the notes after them.", "structure": {"cell": {"a": 5.12, "c": 8.762}, "sites": [["Mn", "2b", 0, 0, 0], ["Pt", "2c", "1/3", "2/3", 0.25], ["Ir", "2d", "2/3", "1/3", 0.25], ["O", "12i", 0.0072, 0.3537, 0.629]], "relaxed_in": "r²SCAN+U (U = 1.7 eV on Mn)", "starting_structure": "a calculated one from the Alexandria database"}, "values": {"sites": {"Mn": {"Vzz_1e21_V_per_m2": 1.42, "asymmetry": 0.0, "isotope": "55Mn", "quadrupole_coupling_size_MHz": 11.3, "highest_NQR_line_MHz": 3.4}, "Pt": {"Vzz_1e21_V_per_m2": null}, "Ir": {"Vzz_1e21_V_per_m2": 13.4, "asymmetry": 0.0, "Vzz_axis": "along c", "isotope": "191Ir", "quadrupole_coupling_size_MHz": 265, "highest_NQR_line_MHz": 132}, "O": {"Vzz_1e21_V_per_m2": -10.2, "asymmetry": 0.39, "isotope": "17O", "quadrupole_coupling_size_MHz": 6.3, "highest_NQR_line_MHz": 1.84}}}, "ground_state": {"method": "r²SCAN+U", "program": "dft", "energy_above_hull_meV_per_atom": 127, "magnetic_order": "ferrimagnetic"}, "notes_on_the_results": {"notes": ["In 10²¹ V/m², Vzz comes out as −0.21 (asymmetry 0.00) at Pt. That isn't given as a value, since it's what is left of large parts that cancel, on which our codes have disagreed.", "By Löwdin's projections in the DFT code, Ir's d orbitals hold 6.73 electrons, and dxy + dx²−y² − (dxz + dyz)/2 − dz² is +0.06, with z along the axis of Vzz. These counts move charge from anions to cations, so they compare only between sites with like neighbours, and to about 0.03 electron. A positive imbalance makes Vzz more positive, but uneven p orbitals, which aren't counted, often outweigh it.", "The gradient at Ir is less sure than the known error says.", "At Mn and O, a coarser mesh of k-points may change the gradient by up to a quarter, or by 0.04 × 10²¹ V/m² where it is small.", "The remaining notes are on the crystal's structure and ground state.", "The electrons with a U may settle in several states, and this is the lowest that a search found in this cell.", "The crystal comes out as a metal with its U, which suits insulators: a U favours moments, and an order of charges or orbitals that would open a gap can be missed."]}, "run_times": {"this_property": ["r²SCAN+U single point with electric field gradients (18 atoms, 1,029 k-points, spin-polarised): 1.9 min on 16 vCPUs (Intel Xeon).", "r²SCAN+U single point with electric field gradients on a coarser k-mesh as a check (18 atoms, 600 k-points, spin-polarised): 2.3 min on 4 vCPUs (Intel Xeon).", "r²SCAN+U single point (18 atoms, 600 k-points, spin-polarised): 30 s on 16 vCPUs (AMD EPYC).", "Together these used 47 vCPU-minutes."]}}